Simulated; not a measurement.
{"formula": "TiVF6", "space_group": "R-3", "property": "magnetic ground state among collinear orders", "method": {"name": "r²SCAN+U (U = 1.4 eV on Ti and 1 eV on V)", "program": "dft", "known_error": "On oxides and halides with a U in our tests, it told rightly whether a magnet has a net moment or is an antiferromagnet in 158 of 184, missed measured ordered moments by 0.3 μB on average, and gave an order to 10 of 11 that really have none. Its competing phases and elements may have used one too. Put on one zero, their energies agreed within 0.13 meV per atom in nine of ten, but about one magnetic run in fifty ended in another state."}, "notes": ["The moments are spins alone, and a site's is that within a sphere whose radius is about 0.4 of its atom's shortest bond.", "In our tests on five chlorides and bromides, the gap in r²SCAN with a U was up to 1.5 eV too narrow. We have tested no fluoride, whose gap may be several eV too narrow."], "caution": "Some of these results are doubtful; see the notes after them.", "values": {"magnetic_order": "ferromagnetic", "kind_of_order_is_decided_in_this_method": true, "net_moment_μB_per_formula_unit": 3.0, "magnetisation_T": 0.32, "site_moments_μB": {"Ti": 0.21, "V": 2.11}, "list_of_orders": [{"order": "parallel spins", "energy_meV_per_magnetic_atom": 0}, {"order": "spins opposed in 1/3 of the V–V pairs at 5.31 Å and 1/6 at 5.48 Å", "energy_meV_per_magnetic_atom": 8.3}, {"order": "spins opposed in 2/3 of the V–V pairs at 5.31 Å and 2/3 at 5.48 Å", "energy_meV_per_magnetic_atom": 9.1}, {"order": "spins opposed in none of the V–V pairs at 5.31 Å and all at 5.48 Å", "energy_meV_per_magnetic_atom": 15.4}]}, "structure": {"cell": {"a": 5.308, "c": 13.62}, "sites": [["Ti", "3a", 0, 0, 0], ["V", "3b", 0, 0, 0.5], ["F", "18f", 0.0127, 0.421, 0.7468]], "relaxed_in": "r²SCAN+U (U = 1.4 eV on Ti and 1 eV on V)", "starting_structure": "a calculated one from the Alexandria database"}, "ground_state": {"method": "r²SCAN+U", "program": "dft", "energy_above_hull_meV_per_atom": 0}, "notes_on_the_results": {"notes": ["By their coarse meshes of k-points, the list's energies can be several meV off.", "The pairs that F bridges at over 140° are Ti–F–V at 3.81 Å (153°).", "This is the lowest state found from six collinear starts. The list's distances and energies, per V, are from rougher runs with fewer k-points, on the structure relaxed from parallel spins. With the two compared states relaxed and with the full k-points, the best other state of short period (spins opposed in 2/3 of the pairs at 5.31 Å and 2/3 at 5.48 Å) lies 8.3 meV per V higher. An order that turns over less often, as with two layers up and two down, or unevenly, as with one spin in four, lies closer to parallel spins, at +7.7 meV per V with the full k-points, but isn't counted as the best other state. The list leaves out further states, from +16.6 up."]}}